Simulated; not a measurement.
{"formula": "KAgY2F8", "space_group": "Pmmm", "property": "electric field gradients and quadrupole couplings", "method": {"name": "r²SCAN", "program": "dft", "known_error": "In our tests on 74 crystals, 83 quadrupole couplings of various elements lay typically 10% from the measured ones, and within 25% four times in five, though small ones can be far off."}, "notes": ["The gradients are for atoms at rest. Vzz is the tensor's principal value of largest size. A coupling is the size of eQVzz/h, for the isotope's tabulated quadrupole moment Q (Stone, IAEA, INDC(NDS)-0833, 2021). A site's number counts its element's sites in the structure's order.", "The remaining notes are on the crystal's structure and ground state.", "r²SCAN puts Cu's and Ag's filled d levels too high, so such a compound's gap is typically 1 to 2 eV too narrow, and can close."], "structure": {"cell": {"a": 3.829, "b": 6.008, "c": 7.643}, "sites": [["K", "1a", 0, 0, 0], ["Ag", "1c", 0, 0, 0.5], ["Y", "2t", 0.5, 0.5, 0.2516], ["F", "2o", 0.5, 0.2935, 0], ["F", "2p", 0.5, 0.2873, 0.5], ["F", "4u", 0, 0.2906, 0.2554]], "relaxed_in": "r²SCAN", "starting_structure": "a calculated one from the Alexandria database"}, "values": {"sites": {"K": {"Vzz_1e21_V_per_m2": -2.77, "asymmetry": 0.05, "Vzz_axis": "along b", "isotope": "39K", "quadrupole_coupling_size_MHz": 4.04, "highest_NQR_line_MHz": 2.02}, "Ag": {"Vzz_1e21_V_per_m2": -4.57, "asymmetry": 0.03}, "Y": {"Vzz_1e21_V_per_m2": 3.07, "asymmetry": 0.07}, "F1": {"Vzz_1e21_V_per_m2": 3.37, "asymmetry": 0.64}, "F2": {"Vzz_1e21_V_per_m2": -2.62, "asymmetry": 0.09}, "F3": {"Vzz_1e21_V_per_m2": -3.2, "asymmetry": 0.46}}}, "ground_state": {"method": "r²SCAN", "program": "dft", "energy_above_hull_meV_per_atom": 44, "magnetic_order": "none"}, "run_times": {"this_property": ["r²SCAN single point with electric field gradients (12 atoms, 240 k-points): 22 s on 4 vCPUs (Intel Xeon)."]}}